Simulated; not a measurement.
{"formula": "InTaO4", "space_group": "P2/c", "property": "relaxed structure and ground state", "method": {"name": "HSEsol", "program": "dft", "in_general": "The crystal is relaxed with density functional theory in a plane-wave PAW code, using HSEsol, a hybrid of PBEsol with a quarter of exact exchange at short range, with spin. DFT starts from a learned potential's guess (PET-MAD or PET-OMat) where that lies near the starting structure, and from the starting structure too where the guess goes far. A few collinear magnetic orders are tried wherever a moment survives, and the relaxation keeps the starting symmetry unless such an order lowers it. All this is at 0 K, for perfectly ordered crystals, without zero-point energy, spin–orbit coupling, a Hubbard U or long-range dispersion forces. Here r²SCAN relaxes each crystal first and searches its magnetic orders. HSEsol then relaxes it again on a coarser k-mesh, and its energy is corrected to the usual mesh by the change that r²SCAN shows between the two. In HSE06, where we tested it, that leaves an error of about 2 meV per atom in an insulator, and up to 20 in a metal. Where both functionals give a crystal no moments and a gap of over 0.15 eV, and r²SCAN shows that the coarser mesh displaces its structure, that is corrected in the same way.", "caveats": ["HSEsol keeps HSE06's screening length, which HSE06's authors chose partly by its agreement with 13 solids' measured band gaps, and this crystal may have been among them."]}, "values": {"volume_Å3_per_atom": 11.8, "density_g_per_cm3": 8.44, "formation_energy_eV_per_atom": -2.521, "band_gap_eV": 5.38, "least_direct_gap_eV": 5.57, "magnetic_order": "none"}, "structure": {"cell": {"a": 4.807, "b": 5.749, "c": 5.126, "beta": 91.27}, "sites": [["In", "2e", 0, 0.1769, 0.25], ["Ta", "2f", 0.5, 0.6733, 0.25], ["O", "4g", 0.2395, 0.1201, 0.5989], ["O", "4g", 0.2858, 0.397, 0.0642]], "relaxed_in": "HSEsol", "starting_structure": "a measured one from the Crystallography Open Database", "before_relaxation": {"space_group": "P2/c", "cell": {"a": 4.83, "b": 5.775, "c": 5.157, "beta": 91.43}, "sites": [["In", "2e", 0, 0.1784, 0.25], ["Ta", "2f", 0.5, 0.674, 0.25], ["O", "4g", 0.2398, 0.1191, 0.5986], ["O", "4g", 0.2848, 0.397, 0.0632]]}}, "measured": ["Measured at an unlisted temperature: a = 4.830 Å, b = 5.775 Å, c = 5.157 Å and β = 91.43° (Malingowski et al., Inorganic Chemistry, 2012; COD 4329321). The relaxed volume is 1.5% smaller. In the measured cell, the relaxed fractional coordinates put every atom within 0.01 Å of its measured place."], "notes_on_the_results": {"notes": ["Relaxed InTaO₄: space group P2/c, 12 atoms in the primitive cell, 11.80 Å³ per atom, 8.44 g/cm³", "Neighbours: In has 6 O (2 at 2.11, 2 at 2.13 and 2 at 2.21 Å) [InO₆ octahedron, angles 79 to 106°]. Ta has 6 O (2 at 1.88, 2 at 1.97 and 2 at 2.11 Å) [TaO₆ octahedron, uneven bonds, angles 75 to 102°]. O1 has 1 Ta at 1.88 Å and 2 In at 2.13 and 2.21 Å. O2 has 2 Ta at 1.97 and 2.11 Å and 1 In at 2.11 Å. The shortest Ta–Ta distance is 3.25 Å, In–In 3.27 Å and In–Ta 3.58 Å.", "Formation energy: −2.521 eV per atom, from tetragonal In (space group I4/mmm), bcc Ta (space group Im-3m) and O₂ molecules.", "Magnetism: no moments.", "r²SCAN had relaxed the crystal to 12.09 Å³ per atom.", "Band gap (HSEsol): 5.38 eV, indirect, from a point near k = (0.33, 0.02, −0.25) to a point near k = (0.15, 0, 0.47). The least direct gap is 5.57 eV, at a point near k = (0.08, 0, 0.4). On this structure r²SCAN's gap is 4.40 eV, and its least direct gap is 4.59 eV. Here k is in the reciprocal axes of the conventional cell."]}, "run_times": {"this_calculation": ["r²SCAN single point, 4 runs (12 atoms): from 4 s (24 k-points) to 14 s (72 k-points, spin-polarised) on 4 vCPUs (Intel Xeon), summing to 41 s.", "r²SCAN relaxation (12 atoms, 72 k-points, 6 steps): 8 s on 4 vCPUs (Intel Xeon).", "HSEsol relaxation (12 atoms, 24 k-points, 5 steps): 78 s on 16 vCPUs (AMD EPYC).", "r²SCAN single point with band energies (12 atoms, 72 k-points, bands at 149 k-points): 7 s on 16 vCPUs (AMD EPYC).", "r²SCAN single point with band energies, 2 runs (12 atoms, 72 k-points): 9 s (bands at 40 k-points) and 11 s (bands at 50 k-points) on 4 vCPUs.", "HSEsol single point with band energies (12 atoms, 32 k-points, bands at 9 k-points): 2.2 min on 16 vCPUs (AMD EPYC).", "Together these used 63 vCPU-minutes."]}}